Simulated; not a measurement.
{"formula": "BiRuSbO6", "space_group": "P-31c", "property": "altermagnetism and spin splitting", "method": {"name": "r²SCAN", "program": "dft", "known_error": "Its classing of a given order agreed with a second analysis for all 137 antiferromagnets in our tests, so it is as sure as the calculated order and structure."}, "notes": ["The values leave out spin–orbit coupling.", "The remaining notes are on the crystal's structure and ground state.", "The ground state's two gaps alone don't show whether spin–orbit coupling has inverted the bands.", "With spin–orbit coupling a gap in r²SCAN is usually too narrow, unless the bands are inverted, so it needn't be nearer the real one than the gap without.", "The magnetic orders were compared without spin–orbit coupling, which is strong on Ru, and can change which is lowest.", "r²SCAN can choose the wrong magnetic order, or give one to a crystal that really has none."], "caution": "The crystal's structure or ground state is in some doubt; see the notes after the results.", "values": {"is_altermagnet": false, "largest_spin_moment_within_a_sphere_μB": 1.13}, "structure": {"cell": {"a": 5.279, "c": 9.874}, "sites": [["Bi", "2b", 0, 0, 0], ["Ru", "2c", "1/3", "2/3", 0.25], ["Sb", "2d", "2/3", "1/3", 0.25], ["O", "12i", 0.0002, 0.3682, 0.1401]], "relaxed_in": "r²SCAN", "starting_structure": "a calculated one from the Alexandria database"}, "ground_state": {"method": "r²SCAN", "program": "dft", "energy_above_hull_meV_per_atom": 69, "magnetic_order": "antiferromagnetic"}, "notes_on_the_results": {"notes": ["In the calculated order, spins are parallel out to 5.28 Å, and opposed in all of the Ru–Ru pairs at 5.80 Å and in all at 7.84 Å. The real crystal's pattern can be another.", "It isn't an altermagnet, since an inversion takes one spin's atoms to the other's, which makes the two spins' bands the same at every k-point. None of the orders that were searched is one.", "The remaining notes are on the crystal's structure and ground state.", "Without a U, the gap in r²SCAN of a compound with moments on an open d shell can be several times too narrow."]}}